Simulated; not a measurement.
{"step": "SiH3N(CH3)2* → N(CH3)2* + SiH3*", "face": "NiSi₂(111)", "about": "Part of a network of reactions for the thermal atomic layer deposition of NiSi2 on itself. The slab was cut from the crystal at rev-vdW-DF2's lattice (a = 5.437 Å), and is 10.9 Å thick, with its lowest 50% of atoms held and Si outermost. In rev-vdW-DF2 it had the lowest surface energy of 18 endings of 9 low-index faces that aren't polar, each in its smallest cell, at chemical potentials midway between those of the film's equilibria with its two neighbouring solids. In rev-vdW-DF2's tests of this slab with Cl, CO and an adatom, a finer k-mesh than the energies' moved an energy of adsorption by up to 0.02 eV (2.5%), a wider cell (where the site was the same) by 0.009 eV (1.1%), and more held layers by 0.01 eV (1.2%), where the percentages are of those energies' mean size.", "method": "Plane-wave PAW DFT in our DFT code. rev-vdW-DF2 made the structures and vibrations, from starts that learned potentials proposed, and r²SCAN+rVV10, optB88-vdW and RPBE are single points on those structures. optB88-vdW is close kin to rev-vdW-DF2, so their agreement shows little, and RPBE has no dispersion, so it binds large fragments too weakly. A star marks what is adsorbed. Each fragment is alone in its cell on a clean face, where a film that grows is crowded and rough. Energies are electronic, with no zero-point energy unless they say so. The slab is Ni36Si72, with its lowest 54 atoms held, in a cell of 1.15 nm² by 27.5 Å, with a dipole correction. Its k-mesh is 2×2 shifted for structures and 3×3 shifted for energies, which are extrapolated from a Gaussian smearing of 0.2 eV. Each energy had a search for lower electronic states. rev-vdW-DF2's also tested for a magnet, and the other methods have spin only where it found one. Wavenumbers are with the slab held still, so by the reduced mass the stretch of a bond to one of its atoms is too low, by up to about half where that atom is much the lighter. Reactants and products are each at their lowest found, and apart, from runs that aren't among those timed here. For a metal complex that any cycle doses, a whole silane, H2, O2, O3 and N2O, that is only among the forms in which it lands from the gas. Free molecules and solids were relaxed in rev-vdW-DF2 too, in cells and meshes of their own, and each method has one cutoff for them and the slab. Atoms count as bonded within 1.22 times the sum of their covalent radii plus 0.1 Å, and hollows of different stacking aren't told apart.", "search": "The learned potential PET-MAD began 18 scans and 40 guesses with the bonds half made, and refined the lowest, which it also tried at 24 other places. Another learned potential climbed from 32 copies of the lowest tops. DFT tried 1 of the lowest paths, and a lower one may exist. Moves between sites and conformers are taken to be faster than the step. One calculator jumped between all these structures, which is the likely cause of any warning on its trajectory's energy.", "known_errors": ["Against 15 barriers of small molecules on Ru, Rh, Ir and NiAl, derived from measurements (three are those of functionals that match molecular beams, one of them RPBE), the mean absolute error was 0.41 eV (46% of the mean size) in rev-vdW-DF2, 0.50 (55%) in r²SCAN+rVV10, 0.35 (39%) in optB88-vdW and 0.16 (18%) in RPBE. On average rev-vdW-DF2 put the 7 from the gas 0.56 eV (77%) too low, the 5 splittings on the surface 0.29 eV (31%) too low and the 3 recombinations 0.28 eV (22%) too high. In rev-vdW-DF2, 29 differences between them of over 0.2 eV (0.87 on average) were 58% off, and 86% had the right sign. So rev-vdW-DF2 missed our pass mark (0.2 eV and 25%, with differences under 50% off and 85% right in sign). RPBE met it. Trends between faces are barely tested. No measured case had a halogen, a precursor or a large ligand, or was on Mo or a silicide.", "A random 162 steps were searched again on PET-MAD alone, about three times as hard and from another seed. In rev-vdW-DF2 its top was over 0.1 eV lower (about 14% of a typical barrier) in 24, and that much higher in 11. Only 10 of the lower ones were converged saddles that lead to the products, and those were at most 0.5 eV lower.", "As a test of the program alone, VASP made r²SCAN+rVV10 single points on the same structures for 1099 steps of smaller fragments without spin. Its barriers differed from our DFT code's by a mean 0.004 eV (0.6% of their mean size), and by at most 0.03."], "outcome": "On the lowest proposed path DFT couldn't converge this step's saddle, so the barrier is only an estimate, which may be too high or too low. The top is no stationary point: DFT relaxed it with its reacting coordinates held where PET-MAD's path was highest, and with springs on any other bond within the adsorbate that was about to part. ", "reaction_energy_eV": {"rev-vdW-DF2": -0.47, "r²SCAN+rVV10": -0.55, "optB88-vdW": -0.5, "RPBE": -0.7, "range": "0.23 eV, 41% of their mean size (0.08 eV without RPBE)", "signs": "agree"}, "in_rev-vdW-DF2": {"apart": {"SiH3N(CH3)2*": "N to 1 Si", "N(CH3)2*": "N to 1 Si", "SiH3*": "Si to 1 Si"}, "at_the_top": {"bonds_to_the_slab_Å": {"N5–Si(s)": [1.9], "Si10–Si(s)": [2.4], "H12–Si(s)": [1.76]}, "own_bonds_Å": {"C1–N5": 1.48, "N5–C6": 1.48, "N5–Si10": 2.23, "Si10–H11": 1.51, "Si10–H12": 1.77, "Si10–H13": 1.52}, "bader_charge_e": -0.65, "bader_charges_e": {"C1": 0.28, "N5": -1.38, "C6": 0.28, "Si10": 1.82}, "work_function_eV": {"clean": 4.74, "with_it": 4.18}, "largest_move_of_a_slab_atom_Å": 0.18, "wavenumbers_cm-1": "320i 73 104 149 215 226 245 249 277 292 324 405 425 478 541 797 841 873 946 1003 1071 1099 1131 1185 1193 1380 1405 1418 1424 1438 1445 2005 2043 2908 2916 2980 2987 3010 3039", "structure_Å": "C1 0.00 0.00 2.63; H2 0.63 0.90 2.49; H3 -1.00 0.21 2.24; H4 -0.06 -0.21 3.71; N5 0.58 -1.18 1.94; C6 1.87 -1.51 2.59; H7 2.56 -0.65 2.56; H8 1.70 -1.80 3.64; H9 2.35 -2.36 2.07; Si10 -0.79 -2.92 2.07; H11 0.37 -3.61 2.74; H12 -1.85 -1.69 1.38; H13 -1.87 -3.03 3.14; Si(s) 0.82 -0.95 0.07; Si(s) -1.08 -4.18 0.04; Si(s) -2.84 -1.03 0.09"}}, "notes": ["SiH3N(CH3)2* is taken as it lands from the gas, with no full bond from its Si to the slab. A form with one may be much lower, and may be the one in which it lands on another face.", "In RPBE the reactant lies above the free molecule at this structure, so that method's rates here mean little."], "run_times": ["a search for a fragment's poses with the learned potential PET-MAD (121 atoms): 1,033 s on 16 vCPUs (AMD EPYC).", "a search for a step's saddles with the learned potential PET-MAD (121 atoms): 2,678 s on 16 vCPUs (AMD EPYC).", "rev-vdW-DF2 search for a saddle and its ends in our DFT code, with the learned potential PET-MAD choosing the steps (121 atoms): 2,559 s on 16 vCPUs (AMD EPYC).", "rev-vdW-DF2 relaxation of a slab in our DFT code (108 atoms): 33 s on 16 vCPUs (AMD EPYC).", "rev-vdW-DF2 single point on a slab in our DFT code, with a search for lower electronic states, 3 runs (108 to 121 atoms): 26 to 785 s each on 16 vCPUs (AMD EPYC, Intel Xeon).", "r²SCAN+rVV10 single point on a slab in our DFT code, with a search for lower electronic states, 2 runs (108 to 121 atoms): 128 to 161 s each on 16 vCPUs (AMD EPYC).", "optB88-vdW single point on a slab in our DFT code, with a search for lower electronic states, 2 runs (108 to 121 atoms): 47 to 53 s each on 16 vCPUs (AMD EPYC).", "RPBE single point on a slab in our DFT code, with a search for lower electronic states, 2 runs (108 to 121 atoms): 45 to 206 s each on 16 vCPUs (AMD EPYC, Intel Xeon).", "searches for saddles and their ends with a learned potential, and not DFT (121 atoms): 19 s on one shared H100.", "rev-vdW-DF2 force constants of an adsorbate by finite differences in our DFT code, 3 runs (121 atoms): 509 to 1,121 s each on 16 vCPUs (Intel Xeon)."]}